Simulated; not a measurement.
{"formula": "Ba3TaAs3O", "space_group": "Pnma", "property": "a calculation that gave no result", "of": {"calculation": "the electrons' response", "settings": {"functional": "hse06"}}, "method": {"name": "the electrons' response in HSE06, for the crystal as relaxed in r²SCAN+rVV10", "program": "dft"}, "notes": ["The remaining notes are on the crystal's structure and ground state.", "The gap in r²SCAN+rVV10 is typically 20 to 30% too narrow, by our tests."], "structure": {"cell": {"a": 6.747, "b": 11.113, "c": 13.498}, "sites": [["Ba", "4c", 0.2228, 0.25, 0.1267], ["Ba", "8d", 0.2433, 0.546, 0.3681], ["Ta", "4c", 0.162, 0.25, 0.545], ["As", "4c", 0.2238, 0.25, 0.3656], ["As", "8d", 0.2355, 0.5558, 0.1169], ["O", "4c", 0.3864, 0.25, 0.9464]], "relaxed_in": "r²SCAN+rVV10", "starting_structure": "a measured one from the Crystallography Open Database"}, "ground_state": {"method": "r²SCAN+rVV10", "program": "dft", "energy_above_hull_meV_per_atom": 0, "magnetic_order": "none"}, "notes_on_the_results": {"notes": ["It was stopped before it finished."]}, "run_times": {"this_calculation": ["HSE06 single point (32 atoms, 8 k-points): 92 s on 16 vCPUs (Intel Xeon).", "HSE06 DFPT permittivity and Born charges with their ground state, unfinished (32 atoms, 8 k-points): 10 h on 32 vCPUs (Intel Xeon).", "Together these used 320 vCPU-hours."]}}